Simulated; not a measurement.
{"formula": "La2Al4O9", "space_group": "Pbam", "property": "band gap under pressure", "method": {"name": "r²SCAN, from cells of slightly less and more volume with the shape and atoms relaxed, at 0 K", "program": "dft", "known_error": "In our tests of r²SCAN on nine mostly stiff crystals without moments, the gap's dE/d ln V was on average 1.0 eV from the measured one and its dE/dP 7 meV per GPa, though a soft crystal's error per GPa can be many times that."}, "notes": ["The remaining notes are on the crystal's structure and ground state.", "The gap in r²SCAN is typically 20 to 30% too narrow, by our tests."], "caution": "Some of these results are doubtful; see the notes after them.", "structure": {"cell": {"a": 7.639, "b": 8.395, "c": 5.666}, "sites": [["La", "4g", 0.1489, 0.325, 0], ["Al", "4e", 0, 0, 0.2588], ["Al", "4h", 0.1425, 0.6612, 0.5], ["O", "2d", 0, 0.5, 0.5], ["O", "4g", 0.1533, 0.0514, 0], ["O", "4h", 0.1479, 0.0727, 0.5], ["O", "8i", 0.103, 0.782, 0.2499]], "relaxed_in": "r²SCAN", "starting_structure": "a calculated one from the Materials Project"}, "values": {"gap_slope_with_pressure_meV_per_GPa": null, "gap_slope_with_log_volume_eV": null, "least_direct_gap_slope_with_log_volume_eV": null, "hydrostatic_bulk_modulus_GPa": 136}, "ground_state": {"method": "r²SCAN", "program": "dft", "energy_above_hull_meV_per_atom": 115, "band_gap_eV": 4.32, "magnetic_order": "none"}, "notes_on_the_results": {"notes": ["With 2% less and more volume (steps of 0.02 in ln V), and the shape and atoms relaxed, the pressure changes by +2.84 and −2.60 GPa, which is a bulk modulus of 136 GPa. Each 1% of volume changes a by 0.30%, b by 0.37% and c by 0.33%.", "The r²SCAN gap changes by +77 meV when squeezed and by −107 meV when stretched. Those make no single slope. The squeezed side alone gives a dE/d ln V of −3.84 eV and the stretched side −5.33, and neither counts as a result.", "The least direct gap changes by +85 meV when squeezed and by −114 meV when stretched. Those make no single slope. The squeezed side alone gives a dE/d ln V of −4.23 eV and the stretched side −5.69, and neither counts as a result."]}, "run_times": {"this_property": ["r²SCAN relaxation in a fixed cell, 6 runs (30 atoms, 120 k-points): from 19 s (2 steps) to 32 s (5 steps) on 16 vCPUs (AMD EPYC), summing to 2.6 min.", "r²SCAN single point with band energies, 3 runs (30 atoms, 24 k-points, bands at 30 k-points): 8 to 12 s each on 16 vCPUs (AMD EPYC), summing to 30 s.", "Together these used 50 vCPU-minutes."]}}